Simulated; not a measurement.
{"formula": "Sc2ZrSi2", "space_group": "P4/mbm", "property": "Bader charges", "method": {"name": "r²SCAN, with Bader's analysis of the density", "program": "our DFT code", "known_error": "In our tests on over 100 crystals, our DFT code's and VASP's mean charges of an element differed by 0.01 e in the median, and by about 0.3 e at most, in perchlorates, where our DFT code's match a calculation with all the electrons."}, "notes": ["A Bader charge is not an oxidation state: in a salt it's usually smaller, and in an alloy it also counts how the atoms share the space.", "Our own script averages the atoms' charges, and gives any maximum of the density on a bond between two like atoms of a non-metal or metalloid to those atoms.", "Electrons between the atoms, as in an electride, count as an atom's unless the density has a maximum there."], "caution": "The crystal's structure or ground state is in some doubt; see the notes after the results.", "values": {"mean_charges_e": {"Sc": 1.44, "Zr": 0.68, "Si": -1.78}, "mean_basin_volumes_Å3": {"Sc": 11.8, "Zr": 21.1, "Si": 25.5}}, "structure": {"cell": {"a": 7.116, "c": 3.782}, "sites": [["Sc", "4g", 0.1745, 0.6745, 0], ["Zr", "2b", 0, 0, 0.5], ["Si", "4h", 0.377, 0.877, 0.5]], "relaxed_in": "r²SCAN", "starting_structure": "a calculated one from the Alexandria database"}, "ground_state": {"method": "r²SCAN", "program": "our DFT code", "energy_above_hull_meV_per_atom": 110, "magnetic_order": "antiferromagnetic"}, "notes_on_the_results": {"notes": ["The remaining notes are on the crystal's structure and ground state.", "DFT often gives a metal weak moments that the real one lacks, so this one's may not be real."]}, "run_times": {"this_property": ["Our DFT code, r²SCAN single point with Bader charges (10 atoms, 448 k-points, spin-polarised): 27 s on 16 vCPUs (AMD EPYC)."]}}